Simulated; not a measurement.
{"layers_of": "Me-amd", "formula": "C4H9N2", "series": "Only the coverage changes.", "abbreviations": {"Me-amd": "N,N'-dimethylacetamidinate, C4H9N2"}, "face": "NiAl(100)", "about": "Part of a network of reactions for the thermal atomic layer deposition of NiAl on itself. The slab was cut from the crystal at rev-vdW-DF2's lattice (a = 2.881 Å), and is 8.6 Å thick, with its lowest 57% of atoms held and Al outermost. In rev-vdW-DF2 its surface energy is 26% above that of the lowest face that was tried, (110), at chemical potentials midway between those of the film's equilibria with its two neighbouring solids. In rev-vdW-DF2's tests of this slab with Cl, CO and an adatom, a finer k-mesh than the energies' moved an energy of adsorption by up to 0.02 eV (1.4%), a wider cell (where the site was the same) by 0.007 eV (0.4%), and more held layers by 0.03 eV (1.9%), where the percentages are of those energies' mean size.", "method": "Plane-wave PAW DFT in our DFT code. rev-vdW-DF2 made the structures and vibrations, from starts that learned potentials proposed, and r²SCAN+rVV10, optB88-vdW and RPBE are single points on those structures. optB88-vdW is close kin to rev-vdW-DF2, so their agreement shows little. RPBE has no dispersion, so it binds large fragments too weakly, to the slab and to each other. A star marks what is adsorbed. Energies are electronic, with no zero-point energy unless they say so. PET-MAD ran with D3 dispersion. The slab is Al72Ni54, with its lowest 72 atoms held, in a cell of 1.49 nm² by 27.5 Å, with a dipole correction. Its k-mesh is 2×2 shifted for structures and 3×3 shifted for energies, which are extrapolated from a Gaussian smearing of 0.2 eV. Each energy had a search for lower electronic states. rev-vdW-DF2's also tested for a magnet, and the other methods have spin only where it found one. Each layer is the lowest that was found with every copy whole and touching the slab, and with no atom of the slab over about 1.8 Å from its site. It has to repeat with the cell, so an order that doesn't fit is missed. Copies may not come within bonding distance, of about 1.25 single bonds, except by metal, Si or B atoms, or as bare P. Nothing here tests a layer against breaking up, or against a compound of the film. The cell holds only a few copies, and some counts can't pack evenly in it. So where the binding jumps, and by how much, depends on the cell as well as on the ligand. ", "known_errors": ["Against 9 binding energies of H, O and small molecules on Ru, Rh and Ir, derived from measurements, the mean absolute error was 0.33 eV (29% of the mean size) in rev-vdW-DF2, 0.49 (43%) in r²SCAN+rVV10, 0.33 (29%) in optB88-vdW and 0.29 (25%) in RPBE. In rev-vdW-DF2, all of them were too strong. RPBE's error is mostly that of NH₃ and two alkanes, which it binds too weakly or not at all. In rev-vdW-DF2, 7 differences between them of over 0.2 eV (0.61 on average) were 25% off, and 100% had the right sign. So rev-vdW-DF2 missed our pass mark (0.2 eV and 25%, with differences under 50% off and 85% right in sign). Trends between faces are barely tested. No measured case had a halogen, a precursor or a large ligand, or was on Mo or a compound.", "Against the 7 densest layers seen in vacuum on Ru and Rh, the mean absolute error was 0.10 of a layer (17% of the mean size) in rev-vdW-DF2, 0.14 (23%) in r²SCAN+rVV10, 0.10 (17%) in optB88-vdW and 0.08 (14%) in RPBE. Ours end where one more molecule binds by under 30 kT, partly at assumed temperatures, and Cl's and Br's were 56% and 31% too dense in rev-vdW-DF2, though slow sticking may limit the measured ones. Against 2 measured falls of binding with coverage on Ru, the mean absolute error was 0.18 eV (41% of the mean size) in rev-vdW-DF2, 0.15 (34%) in r²SCAN+rVV10, 0.18 (40%) in optB88-vdW and 0.07 (16%) in RPBE. So rev-vdW-DF2 met our pass mark (20% in the layers, and 0.2 eV and 50% in the falls). No measured case was of a large ligand, or on Mo or a compound.", "For 42 random fragments and faces, a search twice as long from another seed differed by 0.010 eV a copy on average over 216 counts (4% of their mean change with coverage), and 0.24 at worst, where no atom of the slab had moved by over 0.8 Å. Where one had, it was 0.037 eV a copy on average over 69 counts (11% of their mean change with coverage), and 0.23 at worst.", "In 54 random cases with no spin in the narrower cells, VASP's r²SCAN+rVV10 gave the changes in a copy's mean energy with coverage within 0.011 eV of this program's on average (2.4% of their mean size), and 0.05 eV at worst."], "search": "At each count the learned potential PET-MAD began 64 to 96 relaxations, of ordered and random arrangements and of changes to the lowest. Another learned potential also ranked the lowest, with short anneals. DFT relaxed up to 5 of each count, and a lower one may exist.", "reaction": "4 CH4(g) + 2 NH3(g) → Me-amd* + 6.5 H2(g)", "how_to_read": "A further copy's energy is the mean for those added since the row before. Structures have z from the clean slab's highest atom, and leave out H. Distances between copies leave out H.", "clean_face_in_rev-vdW-DF2": {"sides_Å": [[12.22, 0.0], [0.0, 12.22]], "repeats_of_its_smallest_cell": 18, "work_function_eV": 4.24, "highest_atoms_Å": "Ni 10.19 10.19 -1.38; Ni 6.11 10.18 -1.37; Ni 8.15 8.15 -1.38; Ni 10.18 6.11 -1.38; Ni 2.04 10.18 -1.39; Ni 4.08 8.15 -1.38; Ni 6.11 6.11 -1.38; Ni 8.14 4.07 -1.38; Ni 10.18 2.04 -1.38; Ni 0.00 8.15 -1.38; Ni 2.04 6.11 -1.38; Ni 4.07 4.08 -1.38; Ni 6.11 2.04 -1.38; Ni 8.15 0.00 -1.38; Ni 0.00 4.07 -1.38; Ni 2.03 2.04 -1.38; Ni 4.07 0.00 -1.38; Ni 0.00 0.00 -1.38; Al 10.18 8.15 0.00; Al 6.11 8.15 0.00; Al 8.15 6.11 0.00; Al 10.18 4.08 0.00; Al 2.04 8.15 0.00; Al 4.08 6.11 0.00; Al 6.11 4.07 0.00; Al 8.15 2.04 0.00; Al 10.19 0.00 0.00; Al 0.00 6.11 0.00; Al 2.04 4.07 0.00; Al 4.07 2.04 0.00; Al 6.11 0.00 0.00; Al 8.15 10.18 0.00; Al 0.00 2.03 0.00; Al 2.04 0.00 0.00; Al 4.07 10.18 0.00; Al 0.00 10.18 0.00"}, "layers": [{"copies": 1, "per_nm²": 0.7, "each_further_copy_eV": {"rev-vdW-DF2": 1.58, "r²SCAN+rVV10": 1.96, "optB88-vdW": 1.4, "RPBE": 3.44, "range": "2.04 eV, 97% of their mean size (0.56 eV without RPBE)", "signs": "agree"}, "in_rev-vdW-DF2": {"copies_by_their_bonds": {"N to 1 Al (×2)": 1}, "bonds_to_the_slab_Å": {"N–Al": "1.94"}, "mean_bader_charge_e": -0.99, "work_function_eV": 3.42, "largest_move_of_a_slab_atom_Å": 0.11, "structure_Å": "C 1.38 -0.69 2.82; N 2.25 0.16 2.01; C 3.16 0.92 2.65; C 3.34 0.74 4.14; N 3.91 1.82 2.01; C 4.76 2.70 2.82"}}, {"copies": 2, "per_nm²": 1.3, "each_further_copy_eV": {"rev-vdW-DF2": 1.68, "r²SCAN+rVV10": 2.05, "optB88-vdW": 1.48, "RPBE": 3.65, "range": "2.17 eV, 98% of their mean size (0.57 eV without RPBE)", "signs": "agree"}, "mean_of_all_copies_eV": {"rev-vdW-DF2": 1.63, "r²SCAN+rVV10": 2.01, "optB88-vdW": 1.44, "RPBE": 3.55}, "in_rev-vdW-DF2": {"copies_by_their_bonds": {"N to 1 Al (×2)": 2}, "bonds_to_the_slab_Å": {"N–Al": "1.94"}, "to_the_nearest_other_copy_Å": "3.86", "mean_bader_charge_e": -1.01, "work_function_eV": 2.81, "largest_move_of_a_slab_atom_Å": 0.18, "structure_Å": "C 1.36 -0.66 2.80; N 2.24 0.18 1.98; C 3.15 0.92 2.63; C 3.35 0.72 4.11; N 3.90 1.83 1.98; C 4.74 2.72 2.79; C 10.87 8.80 2.80; N 9.98 7.97 1.98; C 9.08 7.22 2.63; C 8.88 7.41 4.11; N 8.33 6.31 1.98; C 7.49 5.42 2.79"}}, {"copies": 3, "per_nm²": 2.0, "each_further_copy_eV": {"rev-vdW-DF2": 1.83, "r²SCAN+rVV10": 2.25, "optB88-vdW": 1.58, "RPBE": 4.09, "range": "2.51 eV, 103% of their mean size (0.67 eV without RPBE)", "signs": "agree"}, "mean_of_all_copies_eV": {"rev-vdW-DF2": 1.7, "r²SCAN+rVV10": 2.09, "optB88-vdW": 1.49, "RPBE": 3.73}, "in_rev-vdW-DF2": {"copies_by_their_bonds": {"N to 1 Al (×2)": 3}, "bonds_to_the_slab_Å": {"N–Al": "1.95 to 1.96"}, "to_the_nearest_other_copy_Å": "3.22 to 3.59", "mean_bader_charge_e": -1.02, "work_function_eV": 2.4, "largest_move_of_a_slab_atom_Å": 0.22, "structure_Å": "C 1.40 -0.73 2.77; N 2.19 0.20 1.96; C 2.86 1.17 2.60; C 2.56 1.43 4.06; N 3.77 1.93 1.98; C 4.51 2.90 2.79; C 10.83 8.87 2.78; N 9.94 8.03 1.97; C 8.98 7.35 2.60; C 8.68 7.66 4.05; N 8.24 6.42 1.97; C 7.35 5.60 2.79; C 10.99 4.63 2.79; N 10.11 3.79 1.97; C 9.41 2.83 2.60; C 9.74 2.51 4.04; N 8.45 2.13 1.99; C 7.67 1.19 2.80"}}, {"copies": 4, "per_nm²": 2.7, "each_further_copy_eV": {"rev-vdW-DF2": 1.88, "r²SCAN+rVV10": 2.27, "optB88-vdW": 1.62, "RPBE": 4.3, "range": "2.68 eV, 106% of their mean size (0.65 eV without RPBE)", "signs": "agree"}, "mean_of_all_copies_eV": {"rev-vdW-DF2": 1.74, "r²SCAN+rVV10": 2.13, "optB88-vdW": 1.52, "RPBE": 3.87}, "in_rev-vdW-DF2": {"copies_by_their_bonds": {"N to 1 Al (×2)": 4}, "bonds_to_the_slab_Å": {"N–Al": "1.96"}, "to_the_nearest_other_copy_Å": "3.20", "mean_bader_charge_e": -1.03, "work_function_eV": 2.04, "largest_move_of_a_slab_atom_Å": 0.17, "structure_Å": "C 10.65 9.01 2.78; N 9.88 8.07 1.97; C 8.91 7.36 2.58; C 8.57 7.70 4.02; N 8.24 6.39 1.95; C 7.37 5.54 2.77; C 1.26 -0.58 2.77; N 2.12 0.28 1.95; C 2.80 1.25 2.58; C 2.45 1.59 4.02; N 3.76 1.96 1.97; C 4.53 2.90 2.78; C 1.58 7.29 2.78; N 2.35 8.23 1.97; C 3.31 8.93 2.58; C 3.66 8.60 4.02; N 3.99 9.90 1.95; C 4.85 10.76 2.77; C 7.69 1.18 2.78; N 8.46 2.12 1.97; C 9.42 2.82 2.58; C 9.77 2.49 4.02; N 10.10 3.79 1.95; C 10.96 4.65 2.77"}}, {"copies": 5, "per_nm²": 3.3, "each_further_copy_eV": {"rev-vdW-DF2": 3.11, "r²SCAN+rVV10": 3.51, "optB88-vdW": 2.83, "RPBE": 6.25, "range": "3.42 eV, 87% of their mean size (0.68 eV without RPBE)", "signs": "agree"}, "mean_of_all_copies_eV": {"rev-vdW-DF2": 2.01, "r²SCAN+rVV10": 2.41, "optB88-vdW": 1.78, "RPBE": 4.35}, "in_rev-vdW-DF2": {"copies_by_their_bonds": {"N to 1 Al (×2)": 5}, "bonds_to_the_slab_Å": {"N–Al": "1.95 to 2.00"}, "to_the_nearest_other_copy_Å": "3.02 to 3.10", "mean_bader_charge_e": -1.04, "work_function_eV": 1.78, "largest_move_of_a_slab_atom_Å": 0.21, "structure_Å": "C 12.32 7.24 2.76; N 11.70 6.18 1.95; C 10.71 5.49 2.54; C 10.28 5.87 3.94; N 10.09 4.48 1.92; C 9.18 3.64 2.70; C 3.84 9.36 2.93; N 4.57 10.27 2.05; C 5.49 11.07 2.63; C 5.85 10.87 4.09; N 6.14 12.00 1.93; C 6.97 12.97 2.64; C 3.27 5.92 2.87; N 4.36 6.28 1.97; C 5.48 6.76 2.56; C 5.84 6.29 3.95; N 6.28 7.62 1.92; C 7.40 8.18 2.68; C 9.91 -1.00 2.79; N 10.42 0.12 2.00; C 11.17 1.03 2.66; C 11.16 0.99 4.17; N 11.89 1.95 2.00; C 12.59 2.96 2.79; C 4.38 2.84 2.87; N 3.75 1.84 2.02; C 3.01 0.90 2.63; C 3.09 0.77 4.14; N 2.19 0.10 1.94; C 1.32 -0.83 2.65"}}, {"copies": 6, "per_nm²": 4.0, "each_further_copy_eV": {"rev-vdW-DF2": 5.01, "r²SCAN+rVV10": 5.18, "optB88-vdW": 4.86, "RPBE": 8.94, "range": "4.08 eV, 68% of their mean size (0.32 eV without RPBE)", "signs": "agree"}, "mean_of_all_copies_eV": {"rev-vdW-DF2": 2.51, "r²SCAN+rVV10": 2.87, "optB88-vdW": 2.3, "RPBE": 5.11}, "in_rev-vdW-DF2": {"copies_by_their_bonds": {"N to 1 Al (×2)": 6}, "bonds_to_the_slab_Å": {"N–Al": "1.93 to 2.02"}, "to_the_nearest_other_copy_Å": "2.91 to 2.92", "mean_bader_charge_e": -1.04, "work_function_eV": 1.75, "largest_move_of_a_slab_atom_Å": 0.32, "structure_Å": "C 7.28 5.16 2.46; N 8.21 6.10 1.86; C 8.98 6.88 2.61; C 8.80 6.85 4.12; N 9.83 7.76 2.04; C 10.44 8.72 2.95; C 13.06 7.11 2.39; N 12.25 6.06 1.82; C 11.45 5.31 2.58; C 11.61 5.44 4.09; N 10.59 4.44 2.03; C 9.83 3.61 2.95; C 5.07 2.89 2.39; N 4.02 2.07 1.82; C 3.27 1.27 2.58; C 3.40 1.43 4.09; N 2.40 0.41 2.03; C 1.57 -0.35 2.95; C 9.62 -0.55 2.93; N 10.44 0.25 2.03; C 11.27 1.09 2.67; C 11.25 1.06 4.19; N 12.09 1.90 1.99; C 12.94 2.76 2.78; C 3.42 5.46 2.89; N 4.25 6.29 2.01; C 5.10 7.14 2.63; C 5.08 7.12 4.15; N 5.90 7.94 1.94; C 6.83 8.87 2.58; C 3.11 9.32 2.46; N 4.06 10.25 1.86; C 4.84 11.01 2.61; C 4.80 10.84 4.12; N 5.72 11.87 2.04; C 6.67 12.49 2.95"}}, {"copies": 7, "per_nm²": 4.7, "each_further_copy_eV": {"rev-vdW-DF2": 8.55, "r²SCAN+rVV10": 9.12, "optB88-vdW": 8.32, "RPBE": 11.64, "range": "3.32 eV, 35% of their mean size (0.80 eV without RPBE)", "signs": "agree"}, "mean_of_all_copies_eV": {"rev-vdW-DF2": 3.38, "r²SCAN+rVV10": 3.76, "optB88-vdW": 3.16, "RPBE": 6.05}, "in_rev-vdW-DF2": {"copies_by_their_bonds": {"N to 1 Al (×2)": 5, "C to 1 Al; H to 1 Al; N to 1 Al": 1, "N to 1 Al": 1}, "bonds_to_the_slab_Å": {"C–Al": "2.48", "H–Al": "2.01", "N–Al": "1.93 to 2.06"}, "to_the_nearest_other_copy_Å": "2.76 to 2.91", "mean_bader_charge_e": -1.0, "work_function_eV": 1.87, "largest_move_of_a_slab_atom_Å": 0.34, "structure_Å": "C -1.00 1.66 2.86; N 0.17 1.46 2.04; C 1.22 0.94 2.69; C 1.19 0.90 4.21; N 2.22 0.38 2.00; C 3.40 0.06 2.78; C 2.71 6.63 2.32; N 3.89 6.05 1.74; C 4.91 5.63 2.46; C 5.01 5.87 3.95; N 5.97 5.10 1.82; C 7.23 5.51 2.42; C 1.75 9.60 4.50; N 2.41 9.51 3.21; C 3.71 9.38 3.22; C 4.43 9.31 4.56; N 4.42 9.38 2.04; C 5.60 8.55 2.05; C 10.36 5.14 2.79; N 9.80 4.07 2.00; C 8.98 3.25 2.65; C 8.85 3.31 4.16; N 8.30 2.31 2.00; C 7.87 1.22 2.84; C 12.11 7.65 2.42; N 10.71 8.02 2.30; C 10.01 7.95 3.48; C 10.77 7.80 4.80; N 8.70 7.95 3.51; C 8.08 7.74 4.80; C 7.14 10.66 3.09; N 8.23 10.66 2.12; C 9.43 10.90 2.63; C 9.68 10.81 4.13; N 10.43 11.29 1.83; C 11.74 10.92 2.32; C 5.31 2.29 2.63; N 4.12 2.68 1.90; C 3.15 3.30 2.57; C 3.22 3.44 4.08; N 2.10 3.79 1.91; C 0.94 4.13 2.71"}}], "denser_layers": "With 8 copies DFT's relaxations left no such layer: one of the slab's atoms left its site (4 starts); a copy rose out of contact with the slab (1 start). Beyond 6 in the cell further copies bind over 3.5 eV more weakly than a lone one in rev-vdW-DF2, so those rows are forced packings. A real layer may saturate well before that.", "whether_the_methods_agree_on_further_copies": {"margin_eV": 0.05, "on_each_member's_sign": {"agree": 7, "disagree": 0}, "on_each_pair's_order": {"agree": 20, "disagree": 0, "too_close_to_tell": 1}}, "run_times": ["a search for a fragment's layers with the learned potential PET-MAD (246 atoms): 6,363 s on 16 vCPUs (Intel Xeon).", "anneals by molecular dynamics, and relaxations with a learned potential, and not DFT, 8 runs (141 to 246 atoms): 123 to 185 s each on one shared H100.", "relaxations with a learned potential, and not DFT, 8 runs (141 to 246 atoms): 2 to 9 s each on one shared H100.", "rev-vdW-DF2 relaxation of a slab in our DFT code, 36 runs (126 to 246 atoms): 69 to 1,392 s each on 16 vCPUs (AMD EPYC, Intel Xeon).", "rev-vdW-DF2 single point on a slab in our DFT code, with a search for lower electronic states, 6 runs (126 to 186 atoms): 41 to 903 s each on 16 vCPUs (AMD EPYC, Intel Xeon).", "r²SCAN+rVV10 single point on a slab in our DFT code, with a search for lower electronic states, 5 runs (126 to 186 atoms): 287 to 583 s each on 16 vCPUs (AMD EPYC, Intel Xeon).", "optB88-vdW single point on a slab in our DFT code, with a search for lower electronic states, 5 runs (126 to 186 atoms): 82 to 259 s each on 16 vCPUs (AMD EPYC, Intel Xeon).", "RPBE single point on a slab in our DFT code, with a search for lower electronic states, 5 runs (126 to 186 atoms): 61 to 196 s each on 16 vCPUs (AMD EPYC, Intel Xeon).", "rev-vdW-DF2 single point on a slab in our DFT code, with a search for lower electronic states, 3 runs (201 to 231 atoms): 389 to 796 s each on 32 vCPUs (AMD EPYC).", "r²SCAN+rVV10 single point on a slab in our DFT code, with a search for lower electronic states, 3 runs (201 to 231 atoms): 196 to 380 s each on 32 vCPUs (AMD EPYC, Intel Xeon).", "optB88-vdW single point on a slab in our DFT code, with a search for lower electronic states, 3 runs (201 to 231 atoms): 62 to 324 s each on 32 vCPUs (AMD EPYC, Intel Xeon).", "RPBE single point on a slab in our DFT code, with a search for lower electronic states, 3 runs (201 to 231 atoms): 56 to 138 s each on 32 vCPUs (AMD EPYC, Intel Xeon)."]}